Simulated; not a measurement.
{"formula": "Mg3HgO4", "space_group": "Cmmm", "property": "point defect", "of": {"defect": "Ni on Mg's site", "site_is_one_of": [["Mg", "2a", 0, 0, 0], ["Mg", "4f", 0.25, 0.25, 0.5]]}, "method": {"name": "HSE06 supercell at one k-point, with the atoms held where r²SCAN left them after a search in PBEsol, and corrected for its size", "program": "VASP 6.6.1, with our DFT code for the band gap and the permittivities, and pydefect 0.10.1 for the correction", "known_error": "Twelve levels of V to Ni in five semiconductors, none an oxide or halide, lay 0.2 eV too near the valence band on average and up to 0.75."}, "notes": ["Charges from +2 to −2 were calculated, in a supercell of 96 atoms whose images lie 10.8 Å apart. There, at one mean-value k-point, away from Γ, VASP relaxed 24 defect structures with PBEsol, and then, with r²SCAN, the best at each charge that the defect held. A relaxation stops, often at its first step in the second functional, once it is predicted to gain under 4 meV more in the first or 8 meV in the second, and that gain is counted. One that runs out of steps may have up to 50 meV left. The size correction (after Kumagai and Oba) uses a static permittivity of 18 to 22 by axis.", "An electron that might trap itself beside it wasn't sought. Only the nearest neighbours are listed, so longer bonds may be left out.", "The remaining notes are on the crystal's structure and ground state.", "The gap in r²SCAN is typically 20 to 30% too narrow, by our tests."], "structure": {"cell": {"a": 6.297, "b": 8.805, "c": 3.1}, "sites": [["Mg", "2a", 0, 0, 0], ["Mg", "4f", 0.25, 0.25, 0.5], ["Hg", "2b", 0.5, 0, 0], ["O", "4h", 0.2184, 0, 0.5], ["O", "4i", 0, 0.2371, 0]], "relaxed_in": "r²SCAN", "starting_structure": "a guess, made by putting other elements into a known structure and scaling its cell"}, "values": {"host_band_gap_eV": 2.15, "stable_charges": [2, 1, 0], "transition_levels": [{"charges": "+2/+1", "above_valence_band_eV": 0.29, "below_conduction_band_eV": 1.86}, {"charges": "+1/0", "above_valence_band_eV": 0.68, "below_conduction_band_eV": 1.47}]}, "ground_state": {"method": "r²SCAN", "program": "our DFT code", "energy_above_hull_meV_per_atom": 171, "magnetic_order": "none"}, "notes_on_the_results": {"notes": ["VASP then ran HSE06 on three of the defect's structures and on the perfect cell, with the atoms held. Those are the states that were stable in r²SCAN or might become so, with any other spin that lay lowest in PBEsol but that neither of the two could hold, and the hybrid hasn't tested any other charge. The valence-band top is the perfect cell's highest level, moved by r²SCAN's step from its k-point to the true top, and the gap of 2.1 eV is HSE06's by our DFT code. These values leave out spin–orbit coupling, which narrows the ground state's gap by 0.05 eV.", "As the Fermi level rises through the gap, the defect's charge goes from +2 to +1, then 0. (+2/+1) lies 0.29 eV above the valence-band top and 1.86 eV below the conduction-band bottom. (+1/0) lies 0.68 eV above the valence-band top and 1.47 eV below the conduction-band bottom. No negative state was found to be stable in the gap.", "Counting from the valence-band top, the study from r²SCAN's energies, in the same gap, has (+2/+1) at 0.97 eV; (+1/0) at 1.27 eV.", "At a charge of 0, with two unpaired electrons and 84% of the atoms' spin on one Ni, it has 6 O at 2.07 to 2.10 Å, where Mg had 6 O at 2.08 Å. At a charge of +1, with one unpaired electron and 74% of the atoms' spin on one Ni, it has 6 O at 1.93 to 2.12 Å, where Mg had 6 O at 2.08 Å. At a charge of +2, it has 6 O at 1.91 to 1.96 Å, where Mg had 6 O at 2.08 Å.", "It didn't settle on every site, so a lower one may have been missed. Where Ni has a partly filled d or f shell, its levels are less sure, since its structures and spins come from semilocal functionals, and a hybrid too can misplace such a shell. That near the valence-band top, and at so high a charge, (+2/+1) may not lie in the gap at all, given the error of the correction for the cell's size."]}, "run_times": {"this_property": ["Our DFT code, r²SCAN single point (8 atoms, 120 k-points): 4 s on 4 vCPUs (AMD EPYC).", "Our DFT code, HSE06 single point with band energies (8 atoms, 225 k-points, bands at 4 k-points): 50 s on 16 vCPUs (AMD EPYC).", "Our DFT code, r²SCAN single point with band energies (8 atoms, 250 k-points, bands at 4 k-points): 4 s on 4 vCPUs (AMD EPYC).", "Our DFT code, r²SCAN DFPT Γ-point phonons, permittivity and Born charges with their ground state (8 atoms, 180 k-points, further k-points of its own for the field's response): 21 s on 16 vCPUs (AMD EPYC).", "pydefect, finite-size charge corrections, 23 runs: 2 to 3 s each on 4 vCPUs, summing to 48 s.", "Its runs, timed or not, include those on the perfect crystal, and the semilocal search for the defect's structures."]}}